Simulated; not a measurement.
{"formula": "Sr2MgSi2O7", "space_group": "P-42_1m", "property": "the gap in a hybrid made for molecules, with unscreened exchange at long range", "method": {"name": "a long-range corrected hybrid, starting from the crystal as relaxed in r²SCAN", "program": "dft", "settings": {"hybrid": "LC-wPBE"}, "run_in": "LC-ωPBE", "as_run": ["The DFT code calculated the crystal as relaxed in r²SCAN, with no atom moved, in LC-ωPBE, which has no exact exchange at short range and 100% at long range, on PBE."], "in_general": "CAM-B3LYP (Yanai et al., 2004) and LC-ωPBE (Vydrov and Scuseria, 2006) lack a crystal's screening. Spin–orbit coupling and zero-point motion are left out. Allowing for those, in our tests CAM-B3LYP's gaps were 1 to 3 eV too wide in semiconductors and main-group oxides, and LC-ωPBE's 4 to 5, reaching 5 and 7 with partly filled d shells. CAM-B3LYP was within about 1 eV in alkali halides and alkaline-earth fluorides. The DFT code gives the levels and the moments. Our own scripts find the band edges, taking levels between the k-mesh's points from a like hybrid of shorter range."}, "notes": ["The DFT code calculated the crystal as relaxed in r²SCAN, with no atom moved, in LC-ωPBE, which has no exact exchange at short range and 100% at long range, on PBE."], "structure": {"cell": {"a": 8.013, "c": 5.163}, "sites": [["Sr", "4e", 0.1653, 0.6653, 0.492], ["Mg", "2a", 0, 0, 0], ["Si", "4e", 0.3613, 0.8613, 0.0561], ["O", "2c", 0, 0.5, 0.8369], ["O", "4e", 0.3601, 0.8601, 0.7454], ["O", "8f", 0.0794, 0.1899, 0.8019]], "relaxed_in": "r²SCAN", "starting_structure": "a measured one from the Crystallography Open Database"}, "values": {"band_gap_by_LC-ωPBE_in_eV": 11.84}, "notes_on_the_results": {"notes": ["Band gap (LC-ωPBE): 11.84 eV, indirect, from Z to Γ. The least direct gap is 12.16 eV, at Γ. r²SCAN's own gap is 5.26 eV, and its least direct gap is 5.54 eV."]}, "run_times": {"this_calculation": ["LC-ωPBE single point (24 atoms, 16 k-points): 29 s on 16 vCPUs (AMD EPYC)."]}}